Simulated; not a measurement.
{"formula": "NpTaO5", "space_group": "C2/c", "property": "magnetic ground state among collinear orders", "method": {"name": "r²SCAN+U (U = 1 eV on Np)", "program": "dft", "known_error": "Our tests don't give its error for the magnetic order of a compound of Np or Pu, and it can choose the wrong order, or give one to a crystal that really has none."}, "notes": ["The moments are spins alone, and a site's is that within a sphere whose radius is about 0.4 of its atom's shortest bond.", "A label such as O3 counts that element's sites, in the structure's order.", "The values with spin–orbit coupling rest on a further run, with no atom moved and the spins started along c. All the others leave it out. A small change in an actinide's spin doesn't show that the coupling matters little.", "The moments on neptunium are the spins alone, without the orbital moment, which opposes the spin and is usually as large or larger. The real moments on neptunium, and their order, may be quite different, or they may vanish.", "With spin–orbit coupling a gap in r²SCAN+U is usually too narrow, so it needn't be nearer the real one than the gap without."], "caution": "Some of these results are doubtful; see the notes after them.", "structure": {"cell": {"a": 8.785, "b": 6.477, "c": 7.615, "beta": 115.73}, "sites": [["Np", "4e", 0, 0.4607, 0.25], ["Ta", "4a", 0, 0, 0], ["O", "4e", 0, 0.0734, 0.25], ["O", "8f", 0.0122, 0.2965, 0.9679], ["O", "8f", 0.2461, 0.4715, 0.3687]], "relaxed_in": "r²SCAN+U (U = 1 eV on Np)", "starting_structure": "a calculated one from the Alexandria database"}, "values": {"magnetic_order": "antiferromagnetic", "kind_of_order_is_decided_in_this_method": true, "net_moment_μB_per_formula_unit": 0.0, "site_moments_μB": {"Np": [1.71, -1.71], "O3": [0.08, -0.08]}, "with_spin_orbit": {"sizes_of_spin_moments_μB": {"Np": 1.58}}, "without_it_on_the_same_k_points": {"sizes_of_spin_moments_μB": {"Np": 1.71}}, "list_of_orders": [{"order": "the ground state's order (spins opposed in none of the Np–Np pairs at 3.84 Å and half at 5.17 Å)", "energy_meV_per_magnetic_atom": -2.7}, {"order": "spins opposed in half of the Np–Np pairs at 3.84 Å and half at 5.17 Å", "energy_meV_per_magnetic_atom": -0.4}, {"order": "spins opposed in all of the Np–Np pairs at 3.84 Å and all at 5.17 Å", "energy_meV_per_magnetic_atom": -0.3}, {"order": "spins opposed in half of the Np–Np pairs at 3.84 Å and none at 5.17 Å", "energy_meV_per_magnetic_atom": -0.3}, {"order": "parallel spins", "energy_meV_per_magnetic_atom": 0}]}, "ground_state": {"method": "r²SCAN+U", "program": "dft", "energy_above_hull_meV_per_atom": 20}, "notes_on_the_results": {"notes": ["By their coarse meshes of k-points, the list's energies can be several meV off.", "Spins are parallel out to 3.84 Å, and opposed in half of the Np–Np pairs at 5.17 Å and in half at 5.46 Å. The spins form alternating (110) layers, 5.0 Å apart.", "This is the lowest state found from 17 collinear starts. The list's distances and energies, per Np, are from rougher runs with fewer k-points, on the structure relaxed from parallel spins. With the full k-points, and relaxed only where that promised a gain, this state lies 2.7 meV per Np below parallel spins. Relaxing this order promised next to no gain, so its structure is the one to which the parallel start relaxed. The list leaves out further states, from −0.1 up.", "An order of the f orbitals shifts atoms by up to 0.03 Å, which is averaged out in the structure that is given.", "The electrons with a U may settle in several states, and this is the lowest that a search found in this cell. The orbitals with a U have less symmetry than the starting structure, and the atoms were free to follow. A run that starts from free atoms' orbitals, with high parallel spins, ends instead in another insulating state. That lies 11 meV per atom above the lowest state that a search of the orbitals finds, with both on a starting guess that a learned potential had relaxed and DFT hadn't."]}}